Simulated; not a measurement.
{"material": "amorphous Hf₆₀Al₁₉Zr₁₆Ti₅ oxide", "nominal_atomic_percent": {"Al": 6.54, "Hf": 20.65, "O": 65.58, "Ti": 1.72, "Zr": 5.51}, "how_its_cells_were_made": "The learned potential PET-MAD-S 1.6 cooled 6 melts of about 99 atoms (starting temperature 3900 to 4400 K) at 85 to 290 K/ps, with its pressure corrected to DFT's, to 45% of their starting temperature, and then to 300 K in a few ps. VASP, in r²SCAN+rVV10 without spin, then relaxed each glass's atoms and volume at 0 K. Springs kept the hot anions from pairing. So fast a quench leaves more disorder than a real glass has, and the composition may really crystallise or unmix.", "cell": "Number 1 of 6. One cell's values scatter about the glass's.", "atoms_in_the_cell": {"Al": 6, "Hf": 20, "O": 63, "Ti": 2, "Zr": 5}, "structure": {"method": "A learned potential's quench, last relaxed in r²SCAN+rVV10 by our DFT code.", "cubic_cell_side_angstrom": 10.628, "positions_angstrom": {"Al": [[2.66, 1.89, 7.92], [3.74, 9.62, 8.43], [1.13, 2.27, 4.81], [2.21, 6.7, 9.26], [3.42, 5.37, 0.95], [7.01, 0.39, 7.84]], "Hf": [[9.1, 7.0, 3.68], [4.91, 0.07, 0.86], [6.19, 3.04, 10.32], [10.28, 6.88, 7.0], [0.98, 3.68, 9.6], [3.17, 4.46, 6.62], [8.43, 10.09, 4.97], [8.76, 3.99, 4.94], [4.53, 10.57, 5.64], [3.48, 2.57, 3.11], [1.4, 1.07, 1.08], [10.26, 1.34, 7.08], [8.57, 9.76, 1.74], [9.51, 4.21, 1.47], [6.17, 3.08, 6.93], [2.98, 7.69, 6.35], [0.95, 9.21, 4.33], [7.99, 7.8, 9.09], [6.69, 2.15, 3.26], [5.24, 5.96, 9.24]], "O": [[2.07, 1.93, 9.68], [2.52, 5.98, 5.34], [2.46, 3.51, 4.77], [4.34, 9.0, 1.76], [6.7, 9.76, 0.99], [8.78, 6.05, 8.27], [0.03, 4.36, 3.24], [8.43, 8.11, 5.61], [9.6, 9.1, 3.41], [1.8, 3.56, 7.72], [2.03, 10.04, 10.58], [5.81, 1.06, 6.73], [2.58, 8.31, 8.34], [3.86, 6.98, 10.48], [9.99, 4.83, 10.14], [7.89, 0.46, 3.25], [1.11, 6.09, 7.96], [7.1, 2.7, 5.1], [10.18, 0.07, 0.86], [4.66, 8.86, 7.0], [3.39, 0.34, 7.42], [6.63, 6.94, 10.46], [9.92, 2.92, 8.44], [9.73, 5.76, 5.37], [6.86, 1.81, 8.87], [2.98, 9.28, 4.98], [6.41, 6.9, 7.9], [4.76, 10.24, 9.66], [4.96, 6.96, 5.16], [1.55, 1.52, 6.36], [7.49, 8.09, 2.77], [5.27, 3.67, 3.28], [0.39, 2.84, 0.83], [9.05, 6.05, 1.98], [8.13, 3.9, 6.92], [0.55, 7.23, 3.65], [1.14, 7.63, 10.43], [1.59, 9.68, 2.47], [9.79, 8.37, 8.27], [8.24, 3.35, 2.88], [10.41, 10.56, 5.3], [4.84, 4.51, 0.12], [6.45, 4.36, 8.69], [1.57, 1.63, 3.24], [6.34, 9.69, 5.18], [6.06, 1.77, 1.26], [2.83, 4.19, 2.18], [0.99, 8.11, 6.08], [2.24, 5.11, 10.21], [10.14, 2.65, 5.32], [8.95, 8.6, 0.08], [3.72, 6.04, 7.85], [8.39, 0.58, 6.72], [5.15, 6.17, 2.49], [5.09, 4.41, 5.8], [7.35, 5.68, 4.36], [7.13, 9.32, 8.14], [2.51, 6.56, 2.07], [4.77, 1.17, 4.01], [4.18, 2.94, 7.67], [0.18, 0.2, 8.52], [7.94, 3.7, 0.09], [3.43, 1.37, 1.46]], "Ti": [[8.63, 4.27, 8.83], [5.58, 5.4, 4.14]], "Zr": [[5.98, 7.73, 1.57], [0.13, 9.36, 9.83], [2.42, 8.38, 1.23], [6.39, 7.89, 6.18], [1.65, 5.43, 3.54]]}}, "density": {"method": "The volume that VASP's r²SCAN+rVV10 gave after the learned potential's quench.", "known_error": "It was 4% from the measured density (root mean square) in 45 oxide glasses and dense films.", "g_per_cm3": 7.32}, "thermal_conductivity": {"method": "Calculated by the harmonic theory of Allen and Feldman, in r²SCAN+rVV10 without spin, by our plane-wave PAW DFT code. That relaxed the cell's atoms again at its volume, to 0.003 eV/Å, and found its force constants by perturbation theory, at 500 eV and Γ. They were interpolated to 4×4×4 wavevectors, with the long-ranged forces of the Born charges. A mode's diffusivity sums its couplings to the others by the heat flux, and we gave that sum's delta function a Gaussian's standard deviation of 1.2 meV, which is four spacings of the lower half of the modes. The modes have Bose–Einstein statistics, and the structure is frozen at every temperature. Anharmonicity, the long free paths of sound waves, any electrons' heat and a film's interfaces are left out.", "known_error": "It usually reads low, and it failed its check on films. For about 55 bulk oxide glasses at room temperature, it gave a median 0.8 of the measured value, and 0.65 to 1.1 for eight in ten. About a quarter of those were measured as diffusivities, which we multiplied by our own heat capacities. For 19 oxide and nitride films the median was 0.8 too, but that range was 0.5 to 1.6, and it predicted the changes between one laboratory's films no better than assuming none. In–Zn and In–Ga–Zn oxides read 0.45 to 0.75, and no oxide of Hf or Zr could be checked. Other temperatures are nearly unchecked, and the cold values can be much lower still, as Si₃N₄'s was at 100 K.", "at_300_k_w_per_m_k": 0.853, "along_x_y_and_z_at_300_k_w_per_m_k": [0.85, 0.848, 0.861], "by_temperature_w_per_m_k": {"100 K": 0.406, "150 K": 0.57, "200 K": 0.695, "250 K": 0.786, "300 K": 0.853, "400 K": 0.938, "500 K": 0.985, "600 K": 1.01}}, "dielectric_response": {"method": "Perturbation theory in r²SCAN+rVV10 by our DFT code, on a shifted 2×2×2 mesh, with the ions' part from the harmonic modes at Γ. One soft mode can dominate that part in a cell.", "known_error": "These weren't themselves checked against measurements. In 356 oxide cells both constants were a median 2% above those of a method in VASP, whose static constant erred by about 25% against measured oxides. That one was 1.6 to 1.8 times too high for five of nine films with much La or Zr, and only 0.4 to 0.6 of the four highest measured constants, those of Nb₂O₅, SrTa₂O₆, LaLuO₃ and a bismuth borate.", "electronic_dielectric_constant": 4.12, "static_dielectric_constant": 17.2, "mean_born_charges_e": {"Al": 3.09, "Hf": 4.99, "O": -2.42, "Ti": 4.74, "Zr": 4.91}}, "notes_on_the_results": {"remarks": ["1 of the 6 melts showed Bragg peaks at first, and ended amorphous only when cooled again, faster."]}, "run_times": ["r²SCAN+rVV10 relaxation, perturbation theory with a field and Allen–Feldman sums in our DFT code (96 atoms): 624 s on 16 vCPUs (AMD EPYC)."]}